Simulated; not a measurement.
{"formula": "CaLa6Zn5", "space_group": "Cmmm", "property": "Bader charges", "method": {"name": "r²SCAN, with Bader's analysis of the density", "program": "our DFT code", "known_error": "In our tests on over 100 crystals, our DFT code's and VASP's mean charges of an element differed by 0.01 e in the median, and by about 0.3 e at most, in perchlorates, where our DFT code's match a calculation with all the electrons."}, "notes": ["Sites are numbered by element in the order of the structure's list, and are given only where an element's atoms differ by 0.05 e or more.", "A Bader charge is not an oxidation state: in a salt it's usually smaller, and in an alloy it also counts how the atoms share the space.", "Our own script averages the atoms' charges, and gives any maximum of the density on a bond between two like atoms of a non-metal or metalloid to those atoms.", "Electrons between the atoms, as in an electride, count as an atom's unless the density has a maximum there."], "structure": {"cell": {"a": 5.375, "b": 16.381, "c": 7.569}, "sites": [["Ca", "2a", 0, 0, 0], ["La", "4l", 0, 0.5, 0.2813], ["La", "8n", 0, 0.1769, 0.2586], ["Zn", "2d", 0, 0, 0.5], ["Zn", "4i", 0, 0.3519, 0], ["Zn", "4j", 0, 0.3348, 0.5]], "relaxed_in": "r²SCAN", "starting_structure": "a calculated one from the Alexandria database"}, "values": {"mean_charges_e": {"Ca": 1.02, "La": 0.96, "Zn": -1.35}, "charges_of_unlike_sites_e": {"La1": 0.86, "La2": 1.0, "Zn1": -1.42, "Zn2": -1.5, "Zn3": -1.17}, "mean_basin_volumes_Å3": {"Ca": 17.1, "La": 27.6, "Zn": 30.1}}, "ground_state": {"method": "r²SCAN", "program": "our DFT code", "energy_above_hull_meV_per_atom": 45, "magnetic_order": "none"}, "run_times": {"this_property": ["Our DFT code, r²SCAN single point with Bader charges (12 atoms, 270 k-points): 21 s on 16 vCPUs (AMD EPYC)."]}}